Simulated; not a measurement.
{"title": "NH₃(g) → NH₂* + H*, at two bonded surface atoms (bare Ga and bare N) on GaN(10-10), with one Al atom in the nearest like top site that isn't bonded to the site", "sort": "dissociative adsorption", "process": "epitaxy on GaN from the vapour, or its doping, pretreatment or contamination", "equation": "NH₃(g) → NH₂* + H*", "surface": "GaN(10-10), with one Al atom in the nearest like top site that isn't bonded to the site: the unreconstructed m-plane. It is clean. The site is two bonded surface atoms (Ga and N), which are bare. In the equation, * marks a group on the surface.", "molecules": ["ammonia"], "series": [{"series": "dissociative adsorption, as a guest atom changes (reaction: NH₃(g) → NH₂* + H*; crystal: GaN; face: (10-10); cover of the other sites: none; at two bonded surface atoms (bare Ga and bare N))", "what_changes": "a guest atom", "here": "with one Al atom in the nearest like top site that isn't bonded to the site"}, {"series": "dissociative adsorption, as the reaction changes (crystal: GaN; face: (10-10); cover of the other sites: none; a guest atom: with one Al atom in the nearest like top site that isn't bonded to the site; at two bonded surface atoms (bare Ga and bare N))", "what_changes": "the reaction", "here": "NH₃(g) → NH₂* + H*"}], "method": {"slab": "The slab has 6 atomic layers, and was built at the bulk's r²SCAN+rVV10 lattice constants. Its lowest two layers are held, as is the underside's ending of H. The top's reconstruction and cover were chosen, and weren't tested against others. For this record DFT relaxed all but the 48 held atoms of the slab's 112 (AlGa₄₇N₄₈H₁₆), in a periodic cell of 12.71 by 10.35 Å at 90° (1.32 nm²) that is 22.5 Å high.", "dft": "Plane-wave PAW DFT in our DFT code, with a cutoff of 510 eV (around which the plane waves fade out), a 2×2 mesh of k-points shifted from Γ by 0.5 and 0.5 of a step, Gaussian smearing of 0.02 eV and a dipole correction. Each gas is one molecule in a box, at the same cutoff. Structures were converged on r²SCAN+rVV10's own forces, to 0.03 eV/Å unless a doubt says otherwise, by our optimiser, in which a learned potential only chooses the next point. Each energy is then a single point with a search for lower electronic states, magnetic ones included. The values in HSE06-D3(BJ), rev-vdW-DF2, RPBE and ωB97M-V are such single points on r²SCAN+rVV10's structures, and not those methods' own minima or saddles. RPBE has no dispersion term, so can put a state that dispersion binds, as it does a large adsorbed molecule, far too high.", "search": "Paths were searched with the potential PET-MAD (PET-MAD-S 1.6, learned from r²SCAN without spin), with D3(BJ) added. From 2 choices of reacting atoms it relaxed 101 poses with the bonds half made, tried to climb from 13 of them to saddles, and drove the bonds from 10 other starts, and found 18 paths, repeats included. The choices were of these sorts: NH₂ goes to the Ga atom and H to the N atom; NH₂ goes to the N atom and H to the Ga atom. 2 of the lowest paths were then tried in DFT. The record gives one that runs downhill from the gas if there is one, and otherwise the lowest, preferring those without side reactions. Each saddle has a negative curvature in DFT, and was followed down on both sides. A lower path, or another reaction altogether, may exist. Any barrier between the gas and the path's start wasn't searched for in DFT.", "zero_point_terms": "They are harmonic, from the vibrations of 10 atoms at and around the reacting bonds, with all the others held. Each is for r²SCAN+rVV10's own states, and needn't suit a method whose value is between others.", "warnings": "The optimiser's points go through the program's interface for dynamics, which can warn of a trajectory's energy whenever the search jumps to an unrelated structure. A real change of electronic state at a given structure shows against its single point, and is then listed as a doubt."}, "known_errors": ["This sort of step missed our check against measurements. Against 3 measured activation energies of hydrides' and HCl's sticking on Si(001) and Ge(001), with zero-point terms added and the lowest of our mechanisms for each, r²SCAN+rVV10 was off by 0.33 eV on average (98% of their mean size), and too low in each. On the same structures the error was 0.26 eV (77%) in HSE06-D3(BJ), 0.21 eV (62%) in rev-vdW-DF2, 0.19 eV (57%) in RPBE. An apparent activation energy of sticking is only a rough measure of the saddle's energy from the gas.", "In 94 random steps of this kind, a second search with two to four times the tries found a path more than 0.1 eV lower, or one with no barrier, in 6, where barriers averaged 1.0 eV. Six slower ones hadn't ended, and neither search can find a mechanism that wasn't among its routes.", "On our structures, mostly of non-metals, VASP's single points repeated 133 of r²SCAN+rVV10's barriers to 0.008 eV on average (1% of their mean size), and 159 reaction energies to 0.012 eV (1%). A finer k-mesh moved such values by under 0.01 eV on average (under 1%), and by 0.17 eV at most.", "Energies are electronic ones, extrapolated to no smearing, with no zero-point, thermal or entropy terms and no spin–orbit coupling. They hold for this slab and coverage, and the slab's size wasn't varied for this case."], "doubts": ["Some of these results are doubtful; see the notes after them."], "reacting_bonds": {"site_and_mechanism": "NH₂ goes to the Ga atom and H to the N atom", "bonds_to_form": ["N113–Ga2", "H114–N6"], "bonds_to_break": ["N113–H114"]}, "outcome": "One saddle was found on the path.", "values": [{"quantity": "barrier", "definition": "The energy of the saddle less that of the adsorbed complex. The path itself starts 0.51 eV above the latter, and no barrier between those two was calculated.", "eV": {"r²SCAN+rVV10": 1.22, "HSE06-D3(BJ)": 1.2, "rev-vdW-DF2": 1.21, "RPBE": 1.18, "ωB97M-V": 1.26}, "agreement": "The slab's 4 methods with dispersion span 0.06 eV, or 5% of r²SCAN+rVV10's value.", "zero_point_term_to_add_eV": {"r²SCAN+rVV10": -0.15}}, {"quantity": "saddle's energy from the gas", "definition": "The energy of the saddle less that of the reactants apart. It's negative where the saddle lies below the gas's level.", "eV": {"r²SCAN+rVV10": -0.8, "HSE06-D3(BJ)": -0.8, "rev-vdW-DF2": -0.67, "RPBE": -0.23, "ωB97M-V": -0.68}, "agreement": "The slab's 4 methods with dispersion agree on the sign, and span 0.13 eV, or 16% of r²SCAN+rVV10's value. RPBE, without dispersion, has the same sign as r²SCAN+rVV10.", "zero_point_term_to_add_eV": {"r²SCAN+rVV10": -0.02}}, {"quantity": "reverse barrier", "definition": "The energy of the saddle less that of the path's end.", "eV": {"r²SCAN+rVV10": 1.34, "HSE06-D3(BJ)": 1.35, "rev-vdW-DF2": 1.27, "RPBE": 1.29, "ωB97M-V": 1.5}, "agreement": "The slab's 4 methods with dispersion span 0.23 eV, or 17% of r²SCAN+rVV10's value.", "zero_point_term_to_add_eV": {"r²SCAN+rVV10": -0.11}}, {"quantity": "adsorption energy", "definition": "The energy of the adsorbed complex less that of the reactants apart. It's negative where the gas binds, before it reacts. Only places near the reacting sites were searched.", "eV": {"r²SCAN+rVV10": -2.02, "HSE06-D3(BJ)": -1.99, "rev-vdW-DF2": -1.88, "RPBE": -1.41, "ωB97M-V": -1.94}, "agreement": "The slab's 4 methods with dispersion agree on the sign, and span 0.14 eV, or 7% of r²SCAN+rVV10's value. RPBE, without dispersion, has the same sign as r²SCAN+rVV10.", "zero_point_term_to_add_eV": {"r²SCAN+rVV10": 0.12}}, {"quantity": "reaction energy", "definition": "The energy of the path's end less that of the reactants apart. It's negative where the step releases energy. The product is the minimum in which this path ends, and may not be the lowest.", "eV": {"r²SCAN+rVV10": -2.14, "HSE06-D3(BJ)": -2.15, "rev-vdW-DF2": -1.94, "RPBE": -1.52, "ωB97M-V": -2.18}, "agreement": "The slab's 4 methods with dispersion agree on the sign, and span 0.24 eV, or 11% of r²SCAN+rVV10's value. RPBE, without dispersion, has the same sign as r²SCAN+rVV10.", "zero_point_term_to_add_eV": {"r²SCAN+rVV10": 0.08}}, {"quantity": "reaction energy to the lowest product found", "definition": "The same equation's energy, to the lowest product found, which DFT relaxed from a like state that this or another case had reached on the same face. This case's series take this value. In it Ga2 is bonded to N22, N6, N23 and N113; N6 is bonded to H114, Ga27, Ga2 and Ga26; N113 is bonded to H115, H116, Al1 and Ga2; H114 is bonded to N6.", "eV": {"r²SCAN+rVV10": -2.48, "HSE06-D3(BJ)": -2.45, "rev-vdW-DF2": -2.32, "RPBE": -1.87, "ωB97M-V": -2.47}, "agreement": "The slab's 4 methods with dispersion agree on the sign, and span 0.16 eV, or 6% of r²SCAN+rVV10's value. RPBE, without dispersion, has the same sign as r²SCAN+rVV10."}], "rate_constants": {"about": "log₁₀ of rates in s⁻¹ over one saddle at one site, by harmonic transition-state theory. Each takes its method's energies, and r²SCAN+rVV10's quantum vibrations of the atoms that the zero-point terms cover, with those under 50 cm⁻¹ raised to that. The spread is that of the methods with dispersion. It isn't the whole error, since tunnelling, other paths, anharmonic motion and the other atoms' entropy are left out. None is given where a barrier is too low for the theory, or from a molecule that the method binds by under 3kT. They haven't been checked against measurements, and aren't rates of growth or etching.", "tables": [{"of": "From the adsorbed complex over the saddle. The molecule can desorb instead, so this doesn't rank gases by how readily they react.", "rates": [{"celsius": 700, "log10_per_second": {"r²SCAN+rVV10": 7.6, "HSE06-D3(BJ)": 7.7, "rev-vdW-DF2": 7.6, "RPBE": 7.8, "ωB97M-V": 7.4}, "spread_in_decades": 0.3}, {"celsius": 900, "log10_per_second": {"r²SCAN+rVV10": 8.6, "HSE06-D3(BJ)": 8.7, "rev-vdW-DF2": 8.6, "RPBE": 8.7, "ωB97M-V": 8.4}, "spread_in_decades": 0.3}, {"celsius": 1100, "log10_per_second": {"r²SCAN+rVV10": 9.3, "HSE06-D3(BJ)": 9.4, "rev-vdW-DF2": 9.3, "RPBE": 9.4, "ωB97M-V": 9.1}, "spread_in_decades": 0.3}]}, {"of": "Backwards from the path's end over the saddle.", "rates": [{"celsius": 700, "log10_per_second": {"r²SCAN+rVV10": 6.4, "HSE06-D3(BJ)": 6.3, "rev-vdW-DF2": 6.7, "RPBE": 6.6, "ωB97M-V": 5.5}, "spread_in_decades": 1.2}, {"celsius": 900, "log10_per_second": {"r²SCAN+rVV10": 7.5, "HSE06-D3(BJ)": 7.4, "rev-vdW-DF2": 7.8, "RPBE": 7.7, "ωB97M-V": 6.8}, "spread_in_decades": 1.0}, {"celsius": 1100, "log10_per_second": {"r²SCAN+rVV10": 8.3, "HSE06-D3(BJ)": 8.2, "rev-vdW-DF2": 8.5, "RPBE": 8.4, "ωB97M-V": 7.7}, "spread_in_decades": 0.8}]}]}, "states": {"about": "All of these are r²SCAN+rVV10's, unless a key names another method. An atom's number is its place in the cell, and a bonded neighbour is any atom within about 1.3 times the sum of the covalent radii, which at a saddle can be a mere contact. Energies count from the surface before the step, with any arriving gas far away. An imaginary wavenumber is from DFT's curvature along a direction that the optimiser's model gave, so its size is a lower limit. Stiff vibrations are the harmonic ones above 1300 cm⁻¹, of the atoms around the reacting bonds alone. A slab's gap and edges are those of the whole thin slab at its k-points, surface states and underside included, so they aren't the material's own. Those points omit Γ, so they can overstate even the slab's gap, and serve only to compare states. Where a molecule has no bound empty level, its LUMO is a state of its box. The dipole is the whole cell's, and is positive where its positive end is on top.", "in_order": [{"state": "the surface before the step", "is": "a minimum", "bonded_neighbours_Å": {"Ga2": "N6 1.81, N23 1.90, N22 1.90", "N6": "Ga2 1.81, Ga27 1.88, Ga26 1.89"}, "bader_charges_e": {"Ga2": 1.55, "N6": -1.59}, "gap_eV": {"r²SCAN+rVV10": 2.67, "HSE06-D3(BJ)": 3.49}, "band_edges_from_the_vacuum_eV": {"r²SCAN+rVV10": {"highest_filled": -5.88, "lowest_empty": -3.21}, "HSE06-D3(BJ)": {"highest_filled": -6.28, "lowest_empty": -2.8}}, "dipole_e_Å": 0.17}, {"state": "the arriving gas", "is": "a molecule of NH₃", "lengths_Å": {"N113–H114": 1.01}, "stiff_vibrations_per_cm": [1670, 1671, 3473, 3592, 3595], "bonded_neighbours_Å": {"N113": "H114 1.01, H115 1.01, H116 1.01", "H114": "N113 1.01"}, "bader_charges_e": {"N113": -1.05, "H114": 0.35}, "homo_lumo_gap_eV": {"r²SCAN+rVV10": 6.23, "HSE06-D3(BJ)": 6.76}}, {"state": "the adsorbed complex", "is": "a minimum off the path, the lowest that was found with the gas whole, which may lie at another site", "energy_eV": -2.02, "lengths_Å": {"N113–H114": 1.02, "N113–Al1": 1.98, "H115–N13": 1.87}, "stiff_vibrations_per_cm": [1318, 1625, 1663, 2847, 3487, 3555], "bonded_neighbours_Å": {"Al1": "N5 1.79, N21 1.89, N22 1.89, N113 1.98", "N13": "Ga9 1.82, Ga17 1.92, Ga18 1.92", "N113": "H114 1.02, H116 1.02, H115 1.05, Al1 1.98", "H114": "N113 1.02", "H115": "N113 1.05"}, "bader_charges_e": {"Al1": 2.5, "N13": -1.61, "N113": -1.32, "H114": 0.4, "H115": 0.48, "sum over the atoms from the gas": -0.03}, "gap_eV": {"r²SCAN+rVV10": 2.49, "HSE06-D3(BJ)": 3.32}, "dipole_e_Å": 0.65, "other_bonds_since_the_reactants": "Al1–N113 formed"}, {"state": "the path's start", "is": "a minimum", "energy_eV": -1.51, "lengths_Å": {"N113–Ga2": 2.07, "H114–N6": 3.25, "N113–H114": 1.01}}, {"state": "the saddle", "is": "a saddle", "energy_eV": -0.8, "lengths_Å": {"N113–Ga2": 1.98, "H114–N6": 1.4, "N113–H114": 1.27}, "angles_deg": {"H114–N113–Ga2": 72, "N113–H114–N6": 138}, "imaginary_wavenumber_per_cm": 1375, "stiff_vibrations_per_cm": [1517, 1521, 1726, 3486, 3585], "bonded_neighbours_Å": {"Ga2": "N23 1.92, N22 1.92, N6 1.93, N113 1.98, H114 1.99", "N6": "Ga27 1.88, Ga26 1.88, Ga2 1.93", "N113": "H116 1.01, H115 1.01, H114 1.27, Ga2 1.98", "H114": "N113 1.27, Ga2 1.99"}, "bader_charges_e": {"Ga2": 1.68, "N6": -1.64, "N113": -1.25, "H114": 0.5, "sum over the atoms from the gas": 0.01}, "gap_eV": {"r²SCAN+rVV10": 2.73, "HSE06-D3(BJ)": 3.54}, "dipole_e_Å": 0.48}, {"state": "the path's end", "is": "a minimum", "energy_eV": -2.14, "lengths_Å": {"N113–Ga2": 1.86, "H114–N6": 1.02, "N113–H114": 2.94}, "stiff_vibrations_per_cm": [1559, 3449, 3489, 3587], "bonded_neighbours_Å": {"Ga2": "N113 1.86, N22 1.96, N6 1.96, N23 1.97", "N6": "H114 1.02, Ga27 1.93, Ga26 1.94, Ga2 1.96", "N113": "H115 1.01, H116 1.02, Ga2 1.86", "H114": "N6 1.02"}, "bader_charges_e": {"Ga2": 1.7, "N6": -1.48, "N113": -1.31, "H114": 0.35, "sum over the atoms from the gas": -0.22}, "gap_eV": {"r²SCAN+rVV10": 2.71, "HSE06-D3(BJ)": 3.53}, "dipole_e_Å": 0.3}]}, "structures": {"about": "Positions in Å of the reacting groups and the atoms that hold them, with the vacuum along +z. The slab is periodic in its plane, so two bonded atoms may be printed a cell apart. The minima and saddles are r²SCAN+rVV10's.", "the path's start": "Ga2 4.75 2.67 13.82; N6 4.76 4.51 13.92; N22 3.15 1.92 13.01; N23 6.34 1.91 12.99; Ga26 3.19 5.11 13.10; Ga27 6.33 5.12 13.09; N113 4.77 1.76 15.68; H114 4.81 2.45 16.43; H115 5.56 1.12 15.75; H116 3.96 1.17 15.80", "the saddle": "Ga2 4.75 2.60 13.81; N6 4.76 4.53 13.89; N22 3.15 1.92 13.00; N23 6.35 1.90 12.99; Ga26 3.17 5.12 13.07; Ga27 6.35 5.13 13.07; N113 4.77 2.90 15.77; H114 4.77 4.03 15.19; H115 5.60 2.66 16.30; H116 3.96 2.66 16.33", "the path's end": "Ga2 4.71 2.54 13.97; N6 4.77 4.50 13.86; N22 3.15 1.93 12.95; N23 6.32 1.93 13.01; Ga26 3.12 5.11 13.02; Ga27 6.39 5.13 13.03; N113 4.20 2.05 15.69; H114 4.75 4.81 14.83; H115 4.59 2.57 16.47; H116 4.34 1.06 15.88"}, "notes_on_the_results": {"doubts": ["In the adsorbed complex the molecule is bonded to Al1, outside the named site. So a value that counts from or to that complex isn't this site's own.", "The path's start lies 0.51 eV above the adsorbed complex. No path up to it was converged, so a higher saddle may lie there. Or a much easier way may start from that complex."]}, "run_times": ["relaxations with the learned potential PET-MAD and D3(BJ) (112 atoms): 39 s on 8 vCPUs (AMD EPYC).", "search for the step's paths with the learned potential PET-MAD and D3(BJ) (116 atoms): 2,277 s on 16 vCPUs (AMD EPYC).", "r²SCAN+rVV10 relaxation in our DFT code, with the learned potential PET-MAD choosing the steps, 7 runs (112 to 116 atoms): 61 to 191 s each on 16 vCPUs (AMD EPYC, Intel Xeon).", "r²SCAN+rVV10 single point in our DFT code, with a search for lower electronic states, 10 runs (112 to 116 atoms): 94 to 241 s each on 16 vCPUs (AMD EPYC, AMD EPYC 9755, Intel Xeon).", "r²SCAN+rVV10 relaxation of a molecule in our DFT code, with the learned potential PET-MAD choosing the steps (4 atoms): 12 s on 8 vCPUs (AMD EPYC).", "r²SCAN+rVV10 single point of a molecule in our DFT code, with a search for lower electronic states (4 atoms): 13 s on 8 vCPUs (AMD EPYC).", "r²SCAN+rVV10 search for saddles and their ends in our DFT code, with the learned potential PET-MAD choosing the steps (116 atoms): 675 s on 16 vCPUs (AMD EPYC).", "search for the lowest product with the learned potential PET-MAD and D3(BJ) (116 atoms): 384 s on 16 vCPUs (AMD EPYC).", "rev-vdW-DF2 single point in our DFT code, with a search for lower electronic states, 2 runs (112 to 116 atoms): 70 to 81 s each on 16 vCPUs (AMD EPYC).", "RPBE single point in our DFT code, with a search for lower electronic states, 2 runs (112 to 116 atoms): 96 to 121 s each on 16 vCPUs (AMD EPYC, Intel Xeon).", "HSE06-D3(BJ) single point in our DFT code, with a search for lower electronic states, 2 runs (112 to 116 atoms): 25 s each on one H100.", "ωB97M-V single point in our DFT code, with a search for lower electronic states, 2 runs (112 to 116 atoms): 53 to 55 s each on one H100.", "rev-vdW-DF2 single point of a molecule in our DFT code, with a search for lower electronic states (4 atoms): 10 s on 8 vCPUs (AMD EPYC).", "RPBE single point of a molecule in our DFT code, with a search for lower electronic states (4 atoms): 6 s on 8 vCPUs (AMD EPYC).", "HSE06-D3(BJ) single point of a molecule in our DFT code, with a search for lower electronic states (4 atoms): 11 s on 8 vCPUs (AMD EPYC).", "ωB97M-V single point of a molecule in our DFT code, with a search for lower electronic states (4 atoms): 32 s on 8 vCPUs (AMD EPYC).", "rev-vdW-DF2 single points on 3 structures in our DFT code, with a search for lower electronic states (116 atoms): 388 s on 16 vCPUs (AMD EPYC 9755).", "RPBE single points on 3 structures in our DFT code, with a search for lower electronic states (116 atoms): 244 s on 16 vCPUs (Intel Xeon).", "HSE06-D3(BJ) single points on 3 structures in our DFT code, with a search for lower electronic states (116 atoms): 74 s on one H100.", "ωB97M-V single points on 3 structures in our DFT code, with a search for lower electronic states (116 atoms): 156 s on one H100.", "r²SCAN+rVV10 force constants by finite differences in our DFT code, 4 runs (112 to 116 atoms): 513 to 1,694 s each on 16 vCPUs (AMD EPYC, Intel Xeon).", "r²SCAN+rVV10 force constants by finite differences in our DFT code (4 atoms): 40 s on 8 vCPUs (AMD EPYC)."]}